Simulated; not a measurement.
{"formula": "Sc6Mg2ON", "space_group": "Fm-3m", "property": "Bader charges", "method": {"name": "r²SCAN, with Bader's analysis of the density", "program": "our DFT code", "known_error": "In our tests on over 100 crystals, our DFT code's and VASP's mean charges of an element differed by 0.01 e in the median, and by about 0.3 e at most, in perchlorates, where our DFT code's match a calculation with all the electrons."}, "notes": ["A Bader charge is not an oxidation state: in a salt it's usually smaller, and in an alloy it also counts how the atoms share the space.", "Our own script averages the atoms' charges, and gives any maximum of the density on a bond between two like atoms of a non-metal or metalloid to those atoms.", "Electrons between the atoms, as in an electride, count as an atom's unless the density has a maximum there."], "values": {"mean_charges_e": {"Sc": 0.67, "Mg": -0.12, "O": -1.6, "N": -2.15}, "mean_basin_volumes_Å3": {"Sc": 18.9, "Mg": 19.7, "O": 13.3, "N": 15.6}}, "structure": {"cell": {"a": 8.994}, "sites": [["Sc", "24e", 0.2523, 0, 0], ["Mg", "8c", 0.25, 0.25, 0.25], ["O", "4a", 0, 0, 0], ["N", "4b", 0.5, 0.5, 0.5]], "relaxed_in": "r²SCAN", "starting_structure": "a calculated one from the Alexandria database"}, "ground_state": {"method": "r²SCAN", "program": "our DFT code", "energy_above_hull_meV_per_atom": 0, "magnetic_order": "none"}, "run_times": {"this_property": ["Our DFT code, r²SCAN single point with Bader charges (10 atoms, 8×8×8 k-mesh): 46 s on 4 vCPUs (AMD EPYC)."]}}